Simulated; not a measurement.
{"fragment": "Rh(CH2CHCH2)(CO)2", "formula": "RhC5H5O2", "face": "Rh(111)", "about": "Part of a network of reactions for the thermal atomic layer deposition of Rh on itself. The slab was cut from the crystal at rev-vdW-DF2's lattice (a = 3.811 Å), and is 6.6 Å thick, with its lowest 50% of atoms held. In rev-vdW-DF2's tests of this slab with Cl, CO and an adatom, a finer k-mesh than the energies' moved an energy of adsorption by up to 0.01 eV (0.6%), a wider cell (where the site was the same) by 0.04 eV (2.1%), and more held layers by 0.06 eV (3.0%), where the percentages are of those energies' mean size. The clean slab has no moment in rev-vdW-DF2, but r²SCAN+rVV10 has a magnetic state that is 3 meV an atom lower, which isn't used.", "method": "Plane-wave PAW DFT. rev-vdW-DF2 made the structures and vibrations, from starts that learned potentials proposed, and r²SCAN+rVV10, optB88-vdW and RPBE are single points on those structures. optB88-vdW is close kin to rev-vdW-DF2, so their agreement shows little, and RPBE has no dispersion, so it binds large fragments too weakly. A star marks what is adsorbed. Each fragment is alone in its cell on a clean face, where a film that grows is crowded and rough. Energies are electronic, with no zero-point energy unless they say so. The slab is Rh64, with its lowest 32 atoms held, in a cell of 1.01 nm² by 25 Å, with a dipole correction. Its k-mesh is 2×2 shifted for structures and 3×3 shifted for energies, which are extrapolated from a Gaussian smearing of 0.2 eV. Each energy had a search for lower electronic states. rev-vdW-DF2's also tested for a magnet, and the other methods have spin only where it found one. Free molecules and solids were relaxed in rev-vdW-DF2 too, in cells and meshes of their own, and each method has one cutoff for them and the slab. Atoms count as bonded within 1.22 times the sum of their covalent radii plus 0.1 Å, and hollows of different stacking aren't told apart. Wavenumbers are with the slab held still, so by the reduced mass the stretch of a bond to one of its atoms is too low, by up to about half where that atom is much the lighter.", "search": "The learned potential PET-MAD relaxed 112 starts, which were made by bringing the free molecule down onto the face, and as that could put its centre on the slab, 72 more that were docked. It then tried 96 changes to the lowest. Another learned potential relaxed 144 more starts. DFT relaxed 5 of the proposed structures.", "known_errors": ["Against 9 binding energies of H, O and small molecules on Ru, Rh and Ir, derived from measurements, the mean absolute error was 0.33 eV (29% of the mean size) in rev-vdW-DF2, 0.49 (43%) in r²SCAN+rVV10, 0.33 (29%) in optB88-vdW and 0.29 (25%) in RPBE. In rev-vdW-DF2, all of them were too strong. RPBE's error is mostly that of NH₃ and two alkanes, which it binds too weakly or not at all. In rev-vdW-DF2, 7 differences between them of over 0.2 eV (0.61 on average) were 25% off, and 100% had the right sign. So rev-vdW-DF2 missed our pass mark (0.2 eV and 25%, with differences under 50% off and 85% right in sign). Trends between faces are barely tested. No measured case had a halogen, a precursor or a large ligand, or was on Mo or a compound.", "In all 26 whole reactions that were checked against tabulated enthalpies (of metal halides, carbonyls and RuO₄), all four methods put the way from the gaseous precursor to the film too far uphill, by a mean 1.6 to 1.9 eV a molecule (47% to 57% of the mean size). Their spread doesn't show this error, and how it's shared among the steps is unknown.", "A random 75 early fragments were searched again, about three times as hard and from another seed. In rev-vdW-DF2 that found a state over 0.1 eV lower (3% of a mean formation energy) in 6 of them, by at most 0.8 eV. The larger ones among them had had about 50 to 65 starts on PET-MAD, where later ones have 112."], "first_starts_that_became_something_else_on_PET-MAD": {"Rh(CH2CHCH2)(CO)* + CO*": 3, "RhH(CH2CCH2)(CO)2*": 1}, "adsorption_energy_eV": {"reaction": "Rh(CH2CHCH2)(CO)2(g) → Rh(CH2CHCH2)(CO)2*", "rev-vdW-DF2": -3.27, "r²SCAN+rVV10": -3.78, "optB88-vdW": -3.25, "RPBE": -1.63, "range": "2.15 eV, 72% of their mean size (0.53 eV without RPBE)", "signs": "agree"}, "formation_energy_eV": {"reaction": "Rh(solid) + 5 CH4(g) + 2 H2O(g) → Rh(CH2CHCH2)(CO)2* + 9.5 H2(g)", "rev-vdW-DF2": 4.41, "r²SCAN+rVV10": 4.83, "optB88-vdW": 4.19, "RPBE": 6.09, "range": "1.90 eV, 39% of their mean size (0.64 eV without RPBE)", "signs": "agree"}, "desorption": {"about": "Whole, by detailed balance with an ideal gas, assuming that every collision sticks with no barrier, on 15 sites a nm². It may react sooner. The adsorbate's atoms vibrate harmonically on a rigid slab, with imaginary modes and those under 50 cm⁻¹ raised to that, which understates the entropy of what is loosely bound.", "°C": [200, 300, 400], "rev-vdW-DF2_zero_point_change_on_adsorbing_eV": 0.0, "free_energy_of_adsorption_at_10_Pa_eV": {"rev-vdW-DF2": [-1.83, -1.54, -1.25], "r²SCAN+rVV10": [-2.34, -2.05, -1.76], "optB88-vdW": [-1.81, -1.52, -1.23], "RPBE": [-0.19, 0.1, 0.39]}, "log10_rate_constant_per_s": {"rev-vdW-DF2": [-15.7, -9.8, -5.7], "r²SCAN+rVV10": [-21.2, -14.3, -9.5], "optB88-vdW": [-15.5, -9.7, -5.6], "RPBE": [1.7, 4.6, 6.6], "range": [22.9, 18.9, 16.1], "range_without_RPBE": [5.7, 4.6, 3.9]}}, "in_rev-vdW-DF2": {"bonded": "Rh to 3 Rh; C to 1 Rh (×2)", "bonds_to_the_slab_Å": {"Rh1–Rh(s)": [2.55, 2.71, 2.72], "C10–Rh(s)": [1.91], "C12–Rh(s)": [1.91]}, "own_bonds_Å": {"Rh1–C2": 2.18, "Rh1–C5": 2.15, "C2–C5": 1.41, "Rh1–C7": 2.18, "C5–C7": 1.41, "Rh1–C10": 2.13, "C10–O11": 1.18, "Rh1–C12": 2.13, "C12–O13": 1.18}, "bader_charge_e": -0.11, "bader_charges_e": {"Rh1": 0.37, "C2": -0.11, "C5": -0.05, "C7": -0.11, "C10": 0.84, "O11": -1.1, "C12": 0.84, "O13": -1.09}, "work_function_eV": {"clean": 5.43, "with_it": 4.88}, "d_band_centre_of_the_bonded_atoms_when_clean_eV": -1.77, "largest_move_of_a_slab_atom_Å": 0.21, "wavenumbers_cm-1": "45 58 62 74 88 108 126 172 200 211 315 338 346 374 388 408 425 437 456 492 734 736 895 915 931 972 1003 1200 1208 1377 1452 1482 1819 1835 3023 3025 3033 3113 3114", "poses_and_their_eV_above_it_on_the_structures_mesh": [["Rh to 3 Rh; C to 1 Rh (×2)", 0.0], ["Rh to 3 Rh; C to 1 Rh (×2)", 0.09], ["Rh to 3 Rh; C to 3 Rh (×2); O to 1 Rh", 0.22], ["Rh to 3 Rh; C to 1 Rh (×3)", 0.38]], "structure_Å": "Rh1 0.00 0.00 2.22; C2 1.55 -0.47 3.68; H3 0.96 -0.92 4.48; H4 2.41 -1.05 3.33; C5 1.51 0.92 3.44; H6 2.31 1.39 2.85; C7 0.30 1.61 3.66; H8 0.20 2.64 3.30; H9 -0.38 1.32 4.46; C10 -2.03 0.63 2.08; O11 -2.74 0.77 3.01; C12 -0.39 -2.09 2.10; O13 -0.60 -2.78 3.03; Rh(s) -0.30 -1.81 0.21; Rh(s) -1.71 0.59 0.20; Rh(s) 1.07 0.58 -0.01"}, "run_times": ["a search for a fragment's poses with the learned potential PET-MAD (77 atoms): 1,433 s on 16 vCPUs (AMD EPYC).", "relaxations with a learned potential, and not DFT (77 atoms): 31 s on one shared H100.", "rev-vdW-DF2 relaxation of a slab, 6 runs (64 to 77 atoms): 27 to 436 s each on 16 vCPUs (AMD EPYC).", "rev-vdW-DF2 single point on a slab, with a search for lower electronic states, 3 runs (64 to 77 atoms): 18 to 411 s each on 16 vCPUs (AMD EPYC).", "r²SCAN+rVV10 single point on a slab, with a search for lower electronic states, 2 runs (64 to 77 atoms): 101 to 233 s each on 16 vCPUs (AMD EPYC).", "optB88-vdW single point on a slab, with a search for lower electronic states, 2 runs (64 to 77 atoms): 40 to 72 s each on 16 vCPUs (AMD EPYC).", "RPBE single point on a slab, with a search for lower electronic states, 2 runs (64 to 77 atoms): 29 to 70 s each on 16 vCPUs (AMD EPYC).", "rev-vdW-DF2 force constants of an adsorbate by finite differences in the DFT code, 3 runs (77 atoms): 445 to 680 s each on 16 vCPUs (AMD EPYC)."]}